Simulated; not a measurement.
{"formula": "Ca2ScHfBi4", "space_group": "P2/m", "property": "surface energy and work function", "of": {"face": "(0 0 1)", "termination": "half a plane of Ca, with 2 Bi at 2.03 Å beneath it as cut"}, "method": {"name": "r²SCAN+rVV10 on a slab", "program": "dft", "known_error": "In our r²SCAN tests, work functions were 0.2 eV too low on average and up to 0.7 (37 faces of 16 crystals), and five elements' mean surface energies within 21% of measurement; compounds' are untested."}, "notes": ["The surface stress is rough: in our test on one face of a metal, it went from 0.8 to 1.9 N/m with the mesh and the thickness.", "The cut leaves half of one plane on each side, and a face that ends in a whole plane can have very different values.", "The cut breaks 18.8 Ca–Bi (3.19 to 3.22 Å) bonds per nm², for the two new faces together.", "The slab is bare and stoichiometric. A learned potential (PET-OMat) chose its cut and starting positions, from which r²SCAN+rVV10 relaxed it. A reconstruction may have been missed, and no other thickness was tried.", "The values leave out spin–orbit coupling."], "values": {"surface_energy_J_per_m2": 1.03, "work_function_eV": 2.45, "tensile_surface_stress_averaged_over_directions_N_per_m": 0.2, "outer_atoms_move_out_from_slab_middle_A": {"Ca": -0.52}}, "structure": {"cell": {"a": 7.441, "b": 4.295, "c": 7.818, "beta": 108.43}, "sites": [["Ca", "1a", 0, 0, 0], ["Ca", "1e", 0.5, 0.5, 0], ["Sc", "1f", 0, 0.5, 0.5], ["Hf", "1g", 0.5, 0, 0.5], ["Bi", "2m", 0.2444, 0, 0.7263], ["Bi", "2n", 0.2601, 0.5, 0.2742]], "relaxed_in": "r²SCAN+rVV10", "starting_structure": "a calculated one from the Alexandria database", "slab": {"atoms": 32, "thickness_A": 14.8, "surface_cell": {"a": 7.44, "b": 8.59, "gamma": 90.0}}}, "ground_state": {"method": "r²SCAN+rVV10", "program": "dft", "energy_above_hull_meV_per_atom": 10, "magnetic_order": "none"}, "run_times": {"this_property": ["The learned potential PET-OMat, first guess at the structure, which DFT may not use (8 atoms): 6 s on 4 vCPUs (AMD EPYC).", "The learned potential PET-OMat, screening and relaxations of candidate slabs, 4 runs (at most 112 atoms): from 37 s (1 face) to 3.5 min (13 faces) on 16 vCPUs, summing to 6.3 min.", "r²SCAN+rVV10 relaxation in a fixed cell, 5 runs (cell with vacuum): from 24 s (16 atoms, 45 k-points, 4 steps) to 2.9 min (32 atoms, 25 k-points, 7 steps) on 16 vCPUs, summing to 5.7 min.", "r²SCAN+rVV10 single point, 9 runs: from 12 s (8 atoms, 1,001 k-points) to 99 s (32 atoms, 56 k-points, cell with vacuum) on 16 vCPUs, summing to 6.1 min.", "Together these used 4.8 vCPU-hours.", "These runs were for 5 cuts of its faces together."]}}